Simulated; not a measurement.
{"formula": "CaIn2SnBi2", "space_group": "Pmc2_1", "property": "band gap", "method": {"name": "HSE06, without phonons or spin–orbit coupling, but for the values that name the coupling", "program": "dft", "known_error": "In our tests HSE06 closed several narrow gaps, of up to 0.3 eV, and an optical one of 0.75 eV. A zero can also be false where the real crystal has a lower symmetry."}, "structure": {"cell": {"a": 4.584, "b": 11.012, "c": 7.149}, "sites": [["Ca", "2a", 0, 0.0441, 0], ["In", "2a", 0, 0.3584, 0.2155], ["In", "2b", 0.5, 0.4561, 0.4815], ["Sn", "2b", 0.5, 0.1505, 0.7097], ["Bi", "2a", 0, 0.3357, 0.7807], ["Bi", "2b", 0.5, 0.1541, 0.2908]], "relaxed_in": "r²SCAN+rVV10", "starting_structure": "a calculated one from the Alexandria database"}, "values": {"band_gap_eV": 0.0, "band_gap_with_spin_orbit_eV": 0.0}, "ground_state": {"method": "r²SCAN+rVV10", "program": "dft", "energy_above_hull_meV_per_atom": 109, "band_gap_eV": 0.0, "band_gap_with_spin_orbit_eV": 0.0, "magnetic_order": "none"}, "notes_on_the_results": {"notes": ["When HSE06 is made self-consistent with spin–orbit coupling, there is still no gap."]}, "run_times": {"this_property": ["HSE06 single point with band energies (12 atoms, 48 k-points, bands at 8 k-points): 1.7 min on 16 vCPUs (Intel Xeon).", "r²SCAN+SOC single point with band energies (12 atoms, 105 k-points, with a search for the band edges over many further k-points): 1.8 min on 16 vCPUs (Intel Xeon).", "HSE06+SOC single point with band energies (12 atoms, 48 k-points, bands at 4 k-points): 10 min on 16 vCPUs (Intel Xeon).", "r²SCAN single point (12 atoms, 30 k-points): 25 s on 4 vCPUs (Intel Xeon).", "r²SCAN single point (12 atoms, 240 k-points): 19 s on 16 vCPUs (Intel Xeon).", "r²SCAN single point with band energies (12 atoms, 126 k-points, bands at 147 k-points): 36 s on 16 vCPUs (Intel Xeon).", "Together these used 3.9 vCPU-hours."]}}